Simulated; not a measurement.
{"formula": "Ti2Co4Al3", "space_group": "P-3m1", "property": "Bader charges", "method": {"name": "r²SCAN, with Bader's analysis of the density", "program": "our DFT code", "known_error": "In our tests on over 100 crystals, our DFT code's and VASP's mean charges of an element differed by 0.01 e in the median, and by about 0.3 e at most, in perchlorates, where our DFT code's match a calculation with all the electrons."}, "notes": ["Sites are numbered by element in the order of the structure's list, and are given only where an element's atoms differ by 0.05 e or more.", "A Bader charge is not an oxidation state: in a salt it's usually smaller, and in an alloy it also counts how the atoms share the space.", "Our own script averages the atoms' charges, and gives any maximum of the density on a bond between two like atoms of a non-metal or metalloid to those atoms.", "Electrons between the atoms, as in an electride, count as an atom's unless the density has a maximum there.", "The remaining notes are on the crystal's structure and ground state.", "r²SCAN puts the magnetic metals Cr, Fe and Co too low in energy beside many of their compounds, so one that has been made can seem unstable, most of all where that element is among its competing phases.", "r²SCAN can give a metal moments that are too large, or that the real one lacks, and can choose the wrong order."], "structure": {"cell": {"a": 4.156, "c": 7.695}, "sites": [["Ti", "2d", "1/3", "2/3", 0.2111], ["Co", "2c", 0, 0, 0.3449], ["Co", "2d", "1/3", "2/3", 0.8918], ["Al", "1a", 0, 0, 0], ["Al", "2d", "1/3", "2/3", 0.5761]], "relaxed_in": "r²SCAN", "starting_structure": "a calculated one from the Alexandria database"}, "values": {"mean_charges_e": {"Ti": 1.33, "Co": -1.57, "Al": 1.21}, "charges_of_unlike_sites_e": {"Co1": -1.51, "Co2": -1.63, "Al1": 1.55, "Al2": 1.04}, "mean_basin_volumes_Å3": {"Ti": 9.6, "Co": 17.4, "Al": 8.8}}, "ground_state": {"method": "r²SCAN", "program": "our DFT code", "energy_above_hull_meV_per_atom": 76, "magnetic_order": "ferromagnetic"}, "run_times": {"this_property": ["Our DFT code, r²SCAN single point with Bader charges (9 atoms, 1,176 k-points, spin-polarised): 21 s on 16 vCPUs (AMD EPYC)."]}}